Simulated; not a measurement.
{"formula": "ErNiSn", "space_group": "Pnma", "property": "surface energy and work function", "of": {"face": "(1 0 1)", "termination": "Er, with ErNiSn at 0.14 Å beneath it as cut"}, "method": {"name": "r²SCAN on a slab", "program": "our DFT code", "known_error": "In our r²SCAN tests, work functions were 0.2 eV too low on average and up to 0.7 (37 faces of 16 crystals), and five elements' mean surface energies within 21% of measurement; compounds' are untested."}, "notes": ["The slab has no spin, so any moment that Ni would take up at the face is left out.", "The surface stress is rough: in our test on one face of a metal, it went from 0.8 to 1.9 N/m with the mesh and the thickness.", "The cut breaks 13.1 Er–Ni (2.96 to 3.24 Å), 13.1 Er–Sn (3.16 Å), 4.4 Er–Er (3.59 Å) and 4.4 Ni–Sn (2.61 Å) bonds per nm², for the two new faces together.", "The slab is bare and stoichiometric. A learned potential (PET-OMat) chose its cut and starting positions, from which r²SCAN relaxed it. A reconstruction may have been missed, and no other thickness was tried.", "The values leave out spin–orbit coupling.", "The remaining notes are on the crystal's structure and ground state.", "Er is calculated as trivalent, with its 4f electrons held in the core, so their moment and levels are left out. Its PAW file is pslibrary's, regenerated with an added f projector that was set by agreement with VASP.", "The ground state's values with spin–orbit coupling are our DFT code's without it, plus the changes that VASP finds in r²SCAN, since our DFT code can't add it with our PAW files that hold 4f electrons in the core."], "caution": "The crystal's structure or ground state is in some doubt; see the notes after the results.", "values": {"surface_energy_J_per_m2": 1.19, "work_function_eV": 3.34, "tensile_surface_stress_averaged_over_directions_N_per_m": 0.2, "outer_atoms_move_out_from_slab_middle_A": {"Er": -0.18}}, "structure": {"cell": {"a": 7.029, "b": 4.426, "c": 7.588}, "sites": [["Er", "4c", -0.0134, 0.25, 0.2032], ["Ni", "4c", 0.2011, 0.25, 0.5842], ["Sn", "4c", 0.3092, 0.25, 0.9129]], "relaxed_in": "r²SCAN", "starting_structure": "a measured one from the Crystallography Open Database", "slab": {"atoms": 24, "thickness_A": 10.3, "surface_cell": {"a": 4.43, "b": 10.34, "gamma": 90.0}}}, "ground_state": {"method": "r²SCAN", "program": "our DFT code", "energy_above_hull_meV_per_atom": 0, "magnetic_order_without_4f_moments": "none"}, "notes_on_the_results": {"notes": ["The remaining notes are on the crystal's structure and ground state.", "Learned potentials relaxed some other structures of this formula and put them higher, and DFT didn't calculate them, so one may still be lower."]}, "run_times": {"this_property": ["The learned potential PET-OMat, first guess at the structure, which DFT may not use (12 atoms): 8 s on 4 vCPUs (Intel Xeon).", "The learned potential PET-OMat, screening and relaxations of candidate slabs, 3 runs (at most 112 atoms): from 38 s (1 face) to 3.9 min (13 faces) on 16 vCPUs, summing to 5.3 min.", "Our DFT code, r²SCAN relaxation in a fixed cell, 3 runs (24 atoms, cell with vacuum): from 35 s (45 k-points, 5 steps) to 42 s (54 k-points, 5 steps) on 16 vCPUs (AMD EPYC), summing to 2.0 min.", "Our DFT code, r²SCAN single point, 6 runs: from 17 s (12 atoms, 936 k-points) to 1.9 min (24 atoms, 104 k-points, cell with vacuum) on 16 vCPUs, summing to 4.0 min.", "Together these used 3.0 vCPU-hours.", "These runs were for 3 cuts of its faces together."]}}